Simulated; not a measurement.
{"formula": "Cu(OH)F", "space_group": "P2_1/c", "property": "altermagnetism and spin splitting", "method": {"name": "r²SCAN+U+rVV10 (U = 3 eV on Cu)", "program": "dft", "known_error": "Its classing of a given order agreed with a second analysis for all 137 antiferromagnets in our tests, so it is as sure as the calculated order and structure."}, "notes": ["The remaining notes are on the crystal's structure and ground state.", "In our tests on ten oxides and oxychlorides of divalent Cu, the gap in r²SCAN with a U missed measured ones by 0.4 eV on average, and was from 1.0 too narrow to 0.4 too wide.", "r²SCAN+U+rVV10 can choose the wrong magnetic order, or give one to a crystal that really has none."], "structure": {"cell": {"a": 5.041, "b": 6.3, "c": 5.269, "beta": 113.06}, "sites": [["Cu", "4e", 0.0086, 0.1208, 0.2423], ["O", "4e", 0.1789, 0.637, 0.6635], ["H", "4e", 0.3923, 0.6357, 0.7484], ["F", "4e", 0.2671, 0.1148, 0.6301]], "relaxed_in": "r²SCAN+U+rVV10 (U = 3 eV on Cu)", "starting_structure": "a measured one from the Crystallography Open Database"}, "values": {"is_altermagnet": false, "largest_spin_moment_within_a_sphere_μB": 0.76, "best_other_order_less_best_altermagnet_meV_per_magnetic_atom": -1.5}, "ground_state": {"method": "r²SCAN+U+rVV10", "program": "dft", "energy_above_hull_meV_per_atom": 0, "magnetic_order": "antiferromagnetic"}, "notes_on_the_results": {"notes": ["In the calculated order, spins are parallel out to 3.15 Å, and opposed in all of the Cu–Cu pairs at 4.87 Å and in all at 4.96 Å. The real crystal's pattern can be another.", "It isn't an altermagnet, since a translation takes one spin's atoms to the other's, which makes the two spins' bands the same at every k-point. Of the orders that were searched, the best altermagnet lies 1.5 meV per Cu higher. That compares the best order of each sort on the structure and k-points of the search's rougher runs, and so leaves out what each gains by relaxing."]}}